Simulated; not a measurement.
{"formula": "Na3LaPu2Te6", "space_group": "C2/m", "property": "effective masses", "method": {"name": "r²SCAN+rVV10 without spin–orbit coupling or phonons, as the bare bands' conductivity masses, averaged over each edge's carriers at 300 K", "program": "The DFT code and BoltzTraP2 26.3.1", "known_error": "We have no test on magnets or on bands as narrow as its electrons', whose masses depend strongly on the functional, and whose real carriers often hop as small polarons."}, "notes": ["A carrier's mass is the harmonic mean over directions.", "The distance to the next band is the least at one k-point, among the states within 0.1 eV of the edge.", "A density-of-states mass is that of one band with both spins which would hold as many carriers.", "The moments are held in their order, which a real crystal may have lost at 300 K. Another order, even of nearly the same energy, can halve or double a heavy mass.", "In reality an actinide's 5f bands are much changed by spin–orbit coupling and by correlation, which are left out, so the figures for any edge that is made of them are only a rough guide.", "Coordinates of k are in the reciprocal axes of the conventional cell.", "The remaining notes are on the crystal's structure and ground state.", "A partly filled 5f shell has several states in r²SCAN, and a calculation can end in one that is up to 0.1 eV per atom above the lowest, with another gap and another ranking of the magnetic orders.", "r²SCAN+rVV10 can choose the wrong magnetic order, or give one to a crystal that really has none."], "caution": "Some of these results are doubtful; see the notes after them.", "structure": {"cell": {"a": 7.915, "b": 13.608, "c": 7.808, "beta": 109.57}, "sites": [["Na", "2a", 0, 0, 0], ["Na", "4g", 0, 0.3349, 0], ["La", "2d", 0, 0.5, 0.5], ["Pu", "4h", 0, 0.1669, 0.5], ["Te", "4i", 0.2409, 0, 0.7415], ["Te", "8j", 0.2496, 0.3302, 0.7416]], "relaxed_in": "r²SCAN+rVV10", "starting_structure": "a calculated one from the Alexandria database"}, "values": {"electron_mass_mₑ": 12, "electron_masses_by_direction_mₑ": {"at 6° from a": 7.8, "along b": 10, "at 6° from the normal to the ab plane": 30}, "electron_density_of_states_mass_mₑ": 10, "effective_density_of_conduction_states_at_300_K_per_cm3": 8.2e+20, "conduction_bottom_at": "Γ", "distance_to_the_next_conduction_band_of_its_spin_eV": 0.0, "distance_to_the_conduction_bottom_of_the_other_spin_eV": 0.97, "hole_mass_mₑ": 0.49, "hole_masses_by_direction_mₑ": {"at 3° from a": 0.25, "along b": 0.67, "at 3° from the normal to the ab plane": 2.0}, "hole_density_of_states_mass_mₑ": 0.4, "effective_density_of_valence_states_at_300_K_per_cm3": 6.3e+18, "valence_top_at": "Γ", "distance_to_the_next_valence_band_of_its_spin_eV": 0.32, "distance_to_the_valence_top_of_the_other_spin_eV": 0.79}, "ground_state": {"method": "r²SCAN+rVV10", "program": "dft", "energy_above_hull_meV_per_atom": 0, "magnetic_order": "ferromagnetic", "kind_of_order_is_decided_in_this_method": false}, "notes_on_the_results": {"notes": ["HSE06 puts the conduction bottom at zone-boundary point k = (0, 1, 0), so the electrons' masses may differ from these.", "The gap of these bands, 0.39 eV, is well under HSE06's, 1.44, so a light band's mass is probably too light.", "The remaining notes are on the crystal's structure and ground state.", "The ground state's moments on plutonium are the spins alone, without the orbital moments that spin–orbit coupling brings. The real moments on plutonium, and their order, may be quite different, or they may vanish.", "The magnetic order is undecided, since the lowest states are too close to rank with confidence.", "The gap depends on the order: in r²SCAN+rVV10 and on the same k-points, another state, with opposed spins and no net moment, has a gap that is 0.08 eV wider.", "In r²SCAN+rVV10, a gap as narrow as this crystal's is often half the real one, or less."]}, "run_times": {"this_property": ["r²SCAN+rVV10 single point with band energies, 7 runs (12 atoms, 96 k-points, spin-polarised): from 77 s (bands at 1 k-point) to 4.7 min (bands at 320 k-points) on 16 vCPUs (Intel Xeon), summing to 19 min.", "BoltzTraP2, band interpolation and Boltzmann transport (12 atoms, 7 bands, 783 irreducible k-points): 21 s on 4 vCPUs (AMD EPYC).", "Together these used 5.0 vCPU-hours."]}}